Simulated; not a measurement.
{"formula": "Mg5CdS6", "space_group": "C2/m", "property": "self-trapping of a carrier as a small polaron", "of": {"carrier": "hole"}, "method": {"name": "r²SCAN supercell at one k-point, searched from several distortions in PBEsol, with the carrier's self-interaction avoided by taking its energy from an orbital of the distorted, neutral cell and its forces from a run with a twentieth of it, and corrected for the cell's size", "program": "VASP 6.6.1, with our DFT code for the permittivities, and pydefect 0.10.1 for the correction", "known_error": "In 34 cases in oxides and halides, of which only three were free holes, it agreed with measurement on whether a carrier traps itself."}, "notes": ["A starting distortion around a single atom was calculated for S, and for no other element.", "Only a few of the crystal's bonds and sites were distorted, so a trap elsewhere isn't ruled out.", "The remaining notes are on the crystal's structure and ground state.", "The gap in r²SCAN is typically 20 to 30% too narrow, by our tests."], "structure": {"cell": {"a": 6.436, "b": 11.143, "c": 6.434, "beta": 109.52}, "sites": [["Mg", "2a", 0, 0, 0], ["Mg", "4g", 0, 0.3349, 0], ["Mg", "4h", 0, 0.1674, 0.5], ["Cd", "2d", 0, 0.5, 0.5], ["S", "4i", 0.244, 0, 0.7561], ["S", "8j", 0.2448, 0.1704, 0.2466]], "relaxed_in": "r²SCAN", "starting_structure": "a calculated one from the Alexandria database"}, "values": {"trapping_energy_eV": 0.0}, "ground_state": {"method": "r²SCAN", "program": "our DFT code", "energy_above_hull_meV_per_atom": 26, "magnetic_order": "none"}, "notes_on_the_results": {"notes": ["The supercell has 48 atoms, and its images lie 9.8 Å apart. In that cell, at one mean-value k-point, away from Γ, VASP relaxed four starting distortions with PBEsol, and then with r²SCAN the lowest that stayed localised and the likeliest that didn't. In r²SCAN, at that k-point, the undistorted cell's highest filled orbital is 94% on S, counting only what lies within spheres about the atoms.", "No self-trapped hole was found. Held on a pair of S that were 3.73 Å apart, it costs 0.49 eV more than a free hole at the valence-band top, and is on the verge of spreading out. So the trapping energy is given as 0. A large polaron, wider than the cell, isn't ruled out."]}, "run_times": {"this_property": ["Our DFT code, r²SCAN single point (12 atoms, 36 k-points): 10 s on 4 vCPUs (AMD EPYC).", "Our DFT code, r²SCAN DFPT Γ-point phonons, permittivity and Born charges with their ground state (12 atoms, 80 k-points, further k-points of its own for the field's response): 46 s on 16 vCPUs (AMD EPYC).", "pydefect, finite-size charge corrections, 5 runs: 2 to 3 s each on 4 vCPUs (Intel Xeon), summing to 11 s."]}}